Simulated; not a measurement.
{"formula": "CoPdPt", "space_group": "C2/m", "property": "relaxed structure and formation energy", "method": {"name": "r²SCAN", "program": "dft", "known_error": "On magnetic metals in our tests, it missed measured formation enthalpies by 0.08 eV per atom and volumes by 2% on average. Its competing phases and elements may have used any of our builds. Put on one zero, their energies agreed within 0.13 meV per atom in nine of ten, but about one magnetic run in fifty ended in another state."}, "notes": ["A learned potential took the relaxation's first steps, and DFT finished it. No distortion of lower symmetry was looked for, except any that an order of spins or orbitals brings, so the crystal may be unstable against one.", "The values with spin–orbit coupling rest on a further run, with no atom moved and the spins started along c. All the others leave it out.", "The hull is built from a list of measured and predicted phases of these elements, in the same method. Most of those were relaxed by a learned potential and then loosely by DFT, which in a few left the potential's cell as it was.", "In our tests the cohesive energies of 22 transition metals missed by 0.4 eV per atom on average, and a compound carries its elements' errors in proportion.", "The states at the Fermi level are averaged over about 0.1 eV.", "The formation energy is relative to ferromagnetic fcc Co (lower in r²SCAN than its usual form), fcc Pd (ferromagnetic in r²SCAN, unlike the real metal; the moments lower that metal by about 10 meV per Pd atom) and fcc Pt.", "Our list of phases has no other structure of this formula, so none was compared.", "r²SCAN puts the magnetic metals Cr, Fe and Co too low in energy beside many of their compounds, so one that has been made can seem unstable, most of all where that element is among its competing phases. In our tests, the formation energies of CoSb, Co₂P, Zr₂Co, HfCo₂, FeGe, FeSi and Cr₃Si lay about 0.1 to 0.2 eV per atom above measured ones, but those of Pt's alloys with Cr or Fe (CrPt₃, FePt, FePt₃ and Fe₃Pt) lay about as far below.", "r²SCAN can give a metal moments that are too large, or that the real one lacks, and can choose the wrong order."], "values": {"formation_energy_eV_per_atom": -0.068, "energy_above_hull_meV_per_atom": 36, "cohesive_energy_eV_per_atom": 4.9, "band_gap_eV": 0.0, "states_at_fermi_level_per_eV_per_atom": 0.78, "unenhanced_sommerfeld_coefficient_mJ_per_K2_per_mol_of_atoms": 1.84, "density_g_per_cm3": 14.3, "volume_Å3_per_atom": 13.95, "magnetic_order": "ferromagnetic", "kind_of_order_is_decided_in_this_method": true, "net_moment_μB_per_formula_unit": 2.81, "formation_energy_with_spin_orbit_eV_per_atom": -0.061, "band_gap_with_spin_orbit_eV": 0.0, "states_at_fermi_level_with_spin_orbit_per_eV_per_atom": 0.78, "dimensions_of_bonding": 3, "is_polar": false, "nearest_neighbours_Å": {"Co–Co": 2.6, "Co–Pt": 2.63, "Co–Pd": 2.67}, "neighbours": {"Co": "3 Co (1 at 2.60 and 2 at 2.74 Å), 5 Pt (3 at 2.63 and 2 at 2.71 Å) and 4 Pd (1 at 2.67, 2 at 2.69 and 1 at 2.75 Å) [cuboctahedron]", "Pd": "4 Co (1 at 2.67, 2 at 2.69 and 1 at 2.75 Å), 5 Pt (2 at 2.69, 1 at 2.71 and 2 at 2.81 Å) and 3 Pd (2 at 2.70 and 1 at 2.76 Å) [cuboctahedron]", "Pt": "5 Co (3 at 2.63 and 2 at 2.71 Å), 2 Pt at 2.63 and 2.80 Å and 5 Pd (2 at 2.69, 1 at 2.71 and 2 at 2.81 Å) [cuboctahedron]"}, "lowest_mixture_of_other_formulas": [{"formula": "CoPdPt2", "space_group": "P4/mmm", "share_of_atoms": 0.553, "formation_energy_eV_per_atom": -0.133, "structure_is_by_analogy": true}, {"formula": "Co3Pt", "space_group": "P6_3/mmc", "share_of_atoms": 0.228, "formation_energy_eV_per_atom": -0.117, "structure_is_from": "the Materials Project"}, {"formula": "CoPd8", "space_group": "I4/mmm", "share_of_atoms": 0.22, "formation_energy_eV_per_atom": -0.021, "structure_is_from": "OQMD"}], "energy_above_that_mixture_meV_per_atom": 36}, "structure": {"cell": {"a": 8.456, "b": 3.856, "c": 5.417, "beta": 108.62}, "sites": [["Co", "4i", 0.1621, 0, 0.0807], ["Pd", "4i", 0.1724, 0, 0.5929], ["Pt", "4i", 0.4897, 0, 0.2368]], "relaxed_in": "r²SCAN", "before_relaxation": {"source": "a calculated one from the Alexandria database", "space_group": "C2/m", "cell": {"a": 8.601, "b": 3.838, "c": 5.472, "beta": 109.43}, "sites": [["Co", "4i", 0.163, 0, 0.0811], ["Pd", "4i", 0.1727, 0, 0.5942], ["Pt", "4i", 0.4897, 0, 0.2351]]}}, "run_times": {"relaxation_and_ground_state": ["The learned potential PET-OMat, first guess at the structure, which DFT may not use (6 atoms): 13 s on 4 vCPUs (AMD EPYC).", "r²SCAN single point, 8 runs (6 atoms): from 14 s (432 k-points, light settings) to 74 s (432 k-points, spin-polarised, light settings) on 4 vCPUs (Intel Xeon), summing to 4.3 min.", "r²SCAN single point, 12 runs (spin-polarised): from 8 s (12 atoms, 225 k-points, light settings) to 45 s (12 atoms, 216 k-points, light settings) on 16 vCPUs, summing to 5.2 min.", "r²SCAN relaxation, 3 runs (spin-polarised): from 20 s (12 atoms, 240 k-points, 6 steps) to 56 s (12 atoms, 240 k-points, 5 steps) on 16 vCPUs, summing to 1.7 min.", "r²SCAN single point with band energies (6 atoms, 972 k-points, bands at 614 k-points, spin-polarised): 45 s on 16 vCPUs (Intel Xeon).", "r²SCAN single point with density of states (6 atoms, 240 k-points, 1,920-point k-mesh for the density of states, spin-polarised): 21 s on 16 vCPUs (Intel Xeon).", "r²SCAN+SOC single point with density of states (6 atoms, 240 k-points, 1,920-point k-mesh for the density of states): 71 s on 16 vCPUs (Intel Xeon).", "Together these used 2.7 vCPU-hours."]}}